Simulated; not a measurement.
{"formula": "YMnFe", "space_group": "Imma", "property": "electric field gradients and quadrupole couplings", "method": {"name": "r²SCAN", "program": "dft", "known_error": "In our tests on 74 crystals, none a known magnet or with a U, 83 quadrupole couplings lay typically 10% from the measured ones, but small ones can be far off, and in four salts with nearly degenerate d orbitals Fe's Mössbauer splittings were mostly 1.6 to 3 times too large."}, "notes": ["The gradients are for atoms at rest. Vzz is the tensor's principal value of largest size. A coupling is the size of eQVzz/h, for the isotope's tabulated quadrupole moment Q (Stone, IAEA, INDC(NDS)-0833, 2021).", "The gradients are those of the magnetic state, whose order, uneven filling of the orbitals or slight distortion can give a site a gradient or an asymmetry that the structure's symmetry forbids. Where it makes a site's atoms differ, the largest is given. An NQR line leaves out the hyperfine field of that order, which would split it.", "The remaining notes are on the crystal's structure and ground state.", "r²SCAN puts the magnetic metals Cr, Fe and Co too low in energy beside many of their compounds, so one that has been made can seem unstable, most of all where that element is among its competing phases.", "r²SCAN can give a metal moments that are too large, or that the real one lacks, and can choose the wrong order.", "r²SCAN's large moments on Mn made several metals' volumes over 5% too large in our tests."], "caution": "Some of these results are doubtful; see the notes after them.", "values": {"sites": {"Y": {"Vzz_1e21_V_per_m2": -2.99, "asymmetry": 0.4}, "Mn": {"Vzz_1e21_V_per_m2": -3.43, "asymmetry": 0.63, "Vzz_axis": "at 31° to its shortest bond (to Fe)", "isotope": "55Mn", "quadrupole_coupling_size_MHz": 27.4, "highest_NQR_line_MHz": 7.69}, "Fe": {"Vzz_1e21_V_per_m2": -2.43, "asymmetry": 0.1}}}, "structure": {"cell": {"a": 5.285, "b": 5.389, "c": 7.735}, "sites": [["Y", "4e", 0, 0.25, 0.6225], ["Mn", "4a", 0, 0, 0], ["Fe", "4c", 0.25, 0.25, 0.25]], "relaxed_in": "r²SCAN", "starting_structure": "a calculated one from the Alexandria database"}, "ground_state": {"method": "r²SCAN", "program": "dft", "energy_above_hull_meV_per_atom": 120, "magnetic_order": "antiferromagnetic"}, "notes_on_the_results": {"notes": ["By Löwdin's projections, Mn's d orbitals hold 5.55 electrons, and dxy + dx²−y² − (dxz + dyz)/2 − dz² is −0.09, with z along the axis of Vzz. These counts move charge from anions to cations, so they compare only between sites with like neighbours, and to about 0.03 electron. A positive imbalance makes Vzz more positive, but uneven p orbitals, which aren't counted, often outweigh it.", "At Y and Fe, a coarser mesh of k-points may change the gradient by up to a quarter, or by 0.04 × 10²¹ V/m² where it is small.", "The remaining notes are on the crystal's structure and ground state.", "In its magnetic order, a distortion shifts atoms by up to 0.09 Å, which is averaged out in the structure that is given."]}, "run_times": {"this_property": ["r²SCAN single point with electric field gradients, 2 runs (12 atoms, spin-polarised): 58 s (840 k-points) and 87 s (392 k-points) on 16 vCPUs.", "r²SCAN single point (12 atoms, 500 k-points, spin-polarised): 2.1 min on 16 vCPUs (Intel Xeon).", "Together these used 72 vCPU-minutes."]}}